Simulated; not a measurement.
{"material": "6 layers of WS₂, stacked as AbA BcB CaC AbA CaC BcB", "series": ["6 layers of WS₂: the stacking changes"], "method": "Plane-wave PAW DFT in VASP, with static nuclei and a dipole correction, for a free-standing stack. It's relaxed in r²SCAN+rVV10 at 380 eV and 12×12 k-points, and again in each of rev-vdW-DF2, optB86b-vdW and LDA, on that method's own lattice. The lattice is the lone layer's. HSE06-D3(BJ) gives single points on the r²SCAN+rVV10 structures, at 350 eV and 6×6 k-points. Levels are generalised Kohn–Sham ones, on the mesh and the lines of symmetry, or for HSE06 on its mesh and at the main method's edges and valleys. Spin–orbit coupling is left out unless it's named, and starts with spin were tried in r²SCAN+rVV10. Each layer's type of structure is assumed, and it may never have been made in that form. The stacking is chosen, and keeps its threefold symmetry. It needn't be the lowest. The FFT grids are set by hand, so that compared runs share them, and VASP warns wherever one is under its accurate size.", "definitions": "A stacking's letters are its planes' sites from the bottom, with capitals for the anions and a space between layers. Two layers are parallel if the sites run the same way from the first plane of each to its second. The binding energy is against the layers alone on the same lattice, per area of one interface, and a spacing is between the facing planes of atoms. The potential's step is the electrostatic potential in the vacuum above less that below, and so is positive where the dipole points up. An electron's vacuum level is that much higher below than above. The polarisation is the dipole per area, which is ε₀ times the step. The moved electrons are those that cross the middle of a gap as the layers are put together.", "known_errors": ["Against measurements, r²SCAN+rVV10's mean absolute error, as a share of their mean, is 16% for the steps of BN's and four dichalcogenides' parallel stacks of 2 to 6 layers (chiefly Wang et al., arXiv:2108.07659, and Cao et al., arXiv:2407.20303; 14 values, mostly too low; 18% in changes between like cases, with 13 of 16 the right way; mark met); 0.3% for hexagonal layers' lattice constants, against their bulk crystals' (11 values, mostly too high; 2.2% in changes between like cases, with 53 of 53 the right way; mark met); 1.6% for the distances between layers' middles, against their bulk crystals' (13 values, mostly too high; 3.4% in changes between like cases, with 67 of 67 the right way; mark met). The marks are our own, and were set beforehand.", "r²SCAN+rVV10's steps are 10% off measured ones in bilayers and 20% in thicker stacks, for BN and dichalcogenides. It puts MoS₂'s above those of WS₂, MoSe₂ and WSe₂, where the one study of all four puts it lowest.", "The LDA has no long-range dispersion. Its binding energies in an early sample of bilayers differ from r²SCAN+rVV10's by 34% (144 cases, mostly below, and 50% at worst).", "Band edges and gaps weren't checked against measurements. These methods' gaps, HSE06's included, are usually under a free layer's quasiparticle gap."], "layers": [{"layer": "WS₂", "structure": "trigonal prismatic (H)", "r²SCAN+rVV10": {"own_lattice_constant_A": 3.173, "strain_percent": 0.0, "size_of_its_own_step_V": 0.0}}], "each_layer_against_the_one_below": ["parallel", "parallel", "parallel", "parallel", "parallel"], "lattice_constant_A": {"r²SCAN+rVV10": 3.173, "rev-vdW-DF2": 3.17, "optB86b-vdW": 3.168, "LDA": 3.131}, "binding_energy_meV_per_A2": {"r²SCAN+rVV10": 22.4, "LDA": 12.1}, "spacings_from_the_bottom_A": {"r²SCAN+rVV10": [3.13, 3.119, 3.117, 3.118, 3.129], "rev-vdW-DF2": [3.052, 3.051, 3.051, 3.051, 3.052], "optB86b-vdW": [3.067, 3.066, 3.065, 3.065, 3.067], "LDA": [2.934, 2.94, 2.942, 2.941, 2.934]}, "potential's_step_mV": {"r²SCAN+rVV10": -55.2, "rev-vdW-DF2": -61.0, "optB86b-vdW": -57.6, "LDA": -78.7, "HSE06-D3(BJ)": -49.6}, "methods_agree_on_its_sign": "yes", "polarisation_pC_per_m": {"r²SCAN+rVV10": -0.489, "rev-vdW-DF2": -0.54, "optB86b-vdW": -0.51, "LDA": -0.697, "HSE06-D3(BJ)": -0.439}, "rise_of_the_mean_potential_at_the_atoms_from_each_layer_to_the_next_mV": {"r²SCAN+rVV10": [-46.5, -54.8, -54.9, 54.4, 46.5], "rev-vdW-DF2": [-52.2, -61.0, -60.2, 60.1, 52.2], "rev-vdW-DF2 with spin–orbit coupling": [-51.6, -60.6, -59.7, 59.6, 51.7], "optB86b-vdW": [-49.6, -57.6, -56.8, 56.7, 49.6], "LDA": [-67.1, -79.0, -77.5, 77.8, 67.1], "HSE06": [-41.7, -49.3, -49.3, 48.9, 41.7]}, "electrons_moved_up_across_each_gap_1e12_per_cm2": {"r²SCAN+rVV10": [1.64, 1.69, 1.72, -1.72, -1.64]}, "gap_eV": {"r²SCAN+rVV10": 1.195, "rev-vdW-DF2": 1.029, "rev-vdW-DF2 with spin–orbit coupling": 0.899, "optB86b-vdW": 1.061, "LDA": 0.89, "HSE06": 1.599}, "valence_and_conduction_edges_against_the_vacuum_above_eV": {"r²SCAN+rVV10": [-5.238, -4.043], "rev-vdW-DF2": [-5.269, -4.241], "rev-vdW-DF2 with spin–orbit coupling": [-5.265, -4.366], "optB86b-vdW": [-5.243, -4.182], "LDA": [-5.161, -4.271], "HSE06": [-5.447, -3.848]}, "their_places": {"r²SCAN+rVV10": ["Γ, with 1%, 8%, 27%, 40%, 21% and 3% on the layers from the bottom", "K, with 100%, 0%, 0%, 0%, 0% and 0% on the layers from the bottom"], "rev-vdW-DF2 with spin–orbit coupling": ["Γ, with 1%, 7%, 26%, 41%, 22% and 3% on the layers from the bottom", "0.53 of the way from Γ to K, with 29%, 35%, 20%, 8%, 5% and 3% on the layers from the bottom"], "HSE06": ["Γ, with 1%, 9%, 27%, 39%, 21% and 3% on the layers from the bottom", "K, with 100%, 0%, 0%, 0%, 0% and 0% on the layers from the bottom"]}, "r²SCAN+rVV10_structure": {"cell_A": [[2.7482, -1.5867, 0.0], [2.7482, 1.5867, 0.0], [0.0, 0.0, 49.0]], "fractional_positions": {"S": "0.0000 0.0000 0.1491; 0.0000 0.0000 0.2129; 0.3333 0.3333 0.2768; 0.3333 0.3333 0.3407; 0.6667 0.6667 0.4043; 0.6667 0.6667 0.4682; 0.0000 0.0000 0.5318; 0.0000 0.0000 0.5957; 0.6667 0.6667 0.6593; 0.6667 0.6667 0.7232; 0.3333 0.3333 0.7870; 0.3333 0.3333 0.8509", "W": "0.3333 0.3333 0.1810; 0.6667 0.6667 0.3087; 0.0000 0.0000 0.4363; 0.3333 0.3333 0.5637; 0.0000 0.0000 0.6913; 0.6667 0.6667 0.8190"}}, "run_times": ["r²SCAN+rVV10 relaxation in VASP, 3 runs (3 atoms): 62 to 104 s each on 8 vCPUs (AMD EPYC).", "r²SCAN+rVV10 relaxation in VASP (18 atoms): 1,062 s on 16 vCPUs (Intel Xeon).", "r²SCAN+rVV10 single point and bands in VASP (18 atoms): 1,558 s on 32 vCPUs (Intel Xeon).", "rev-vdW-DF2 relaxation in VASP, 2 runs (3 atoms): 58 to 80 s each on 8 vCPUs (AMD EPYC).", "rev-vdW-DF2 relaxation in VASP (18 atoms): 342 s on 16 vCPUs (AMD EPYC).", "rev-vdW-DF2 single point and bands in VASP (18 atoms): 356 s on 32 vCPUs (AMD EPYC).", "rev-vdW-DF2 single point and bands with spin–orbit coupling in VASP (18 atoms): 1,610 s on 32 vCPUs (AMD EPYC).", "optB86b-vdW relaxation in VASP, 2 runs (3 atoms): 81 to 82 s each on 8 vCPUs (AMD EPYC).", "optB86b-vdW relaxation in VASP (18 atoms): 465 s on 16 vCPUs (AMD EPYC).", "optB86b-vdW single point and bands in VASP (18 atoms): 298 s on 32 vCPUs (AMD EPYC).", "LDA relaxation in VASP, 2 runs (3 atoms): 35 to 49 s each on 8 vCPUs (AMD EPYC).", "LDA relaxation in VASP (18 atoms): 656 s on 16 vCPUs (AMD EPYC).", "LDA single point and bands in VASP (18 atoms): 215 s on 32 vCPUs (AMD EPYC).", "r²SCAN+rVV10 single points with spin in VASP (18 atoms): 3,058 s on 16 vCPUs (AMD EPYC).", "r²SCAN+rVV10 single points of the layers, together and alone, in VASP (18 atoms): 1,266 s on 16 vCPUs (AMD EPYC).", "HSE06-D3(BJ) single point in VASP (18 atoms): 2,456 s on 32 vCPUs (AMD EPYC)."]}